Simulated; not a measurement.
{"formula": "NiCu5Au4", "space_group": "P4/mmm", "property": "optical response and colour of a metal", "method": {"name": "r²SCAN", "program": "dft", "known_error": "In our tests on 21 metals, its reflectance near 633 nm missed the measured one by 4 percentage points in the median, but by 19 to 28 in copper, TiN and AuAl₂, and in an earlier test by 38 in VN."}, "notes": ["The spectrum is that of independent particles, without local fields or spin–orbit coupling. The free electrons' damping isn't calculated, but taken as 0.1 eV. The transitions between bands are smeared by 0.1 eV, and their lifetimes, which would smooth peaks and dips, are left out.", "A reflectance is a flat surface's at normal incidence, and the colour is that of its mirror reflection in daylight. They and ε are means over polarisations. The film is free-standing and has that mean ε, and the sunlight is AM1.5G. The sphere is far smaller than the wavelength, and a value for a range is a mean over photon energy.", "r²SCAN puts the filled d bands of Cu and Au too high, so any transitions from them begin too low, in a true metal by some tenths of an eV.", "The lowest plasmon is taken as the first energy at which ε₁ rises through zero with an ε₂ under 2, or under 5 if that zero is sharp."], "structure": {"cell": {"a": 2.827, "c": 17.258}, "sites": [["Ni", "1a", 0, 0, 0], ["Cu", "1d", 0.5, 0.5, 0.5], ["Cu", "2h", 0.5, 0.5, 0.0806], ["Cu", "2h", 0.5, 0.5, 0.2897], ["Au", "2g", 0, 0, 0.1846], ["Au", "2g", 0, 0, 0.395]], "relaxed_in": "r²SCAN", "starting_structure": "a calculated one from the Alexandria database"}, "values": {"unscreened_plasma_energy_of_free_electrons_eV": 6.86, "least_unscreened_plasma_energy_over_polarisations_eV": 6.67, "polarisation_of_plasmon_and_onset": "none, as they are those of the mean ε", "lowest_plasmon_eV": null, "interband_onset_eV": null, "reflectance_percent": {"450 nm": 55, "550 nm": 64, "633 nm": 69, "650 nm": 71}, "permittivity_at_633_nm": {"ε1": -11, "ε2": 11}, "interband_ε2": {"0.5 eV": 93, "0.75 eV": 47, "1 eV": 23, "1.25 eV": 18, "1.5 eV": 13, "2 eV": 11, "3 eV": 7.4, "5 eV": 5.0}, "plasmonic_quality_−ε1/ε2_at_633_nm": 0.98, "colour_CIELAB": {"L*": 84, "a*": 1, "b*": 8, "C*": 8}, "sunlight_absorbed_by_an_opaque_piece_percent": 26, "daylight_through_a_10_nm_film_percent": 35, "width_of_hyperbolic_range_eV": 0.0, "absorption_of_a_small_sphere_in_water_um2_per_um3": {"400 to 700 nm": 26, "700 to 1350 nm": 3.0}, "mean_interband_ε2_from_800_to_2500_nm": 34}, "ground_state": {"method": "r²SCAN", "program": "dft", "energy_above_hull_meV_per_atom": 32, "magnetic_order": "none"}, "notes_on_the_results": {"notes": ["The free electrons' plasma energy is 6.86 eV (7.0 across c and 6.7 along c). The mean ε₁ first rises through zero at 6.83 eV, but with an ε₂ of 3.9 that is too damped to count as a plasmon. With such a loss a zero counts only if its width is under a fifth of its energy, and this one's width is more than that energy. The mean ε has no plasmon up to 24 eV.", "The mean ε₂ of the transitions between bands is already over 1 at 0.3 eV, the lowest energy that is looked at, so no onset is given.", "The absorption of a small sphere of it in water has no strong, clear peak between 0.5 and 5 eV, but rises to 84 μm² per μm³ by 5 eV. The sphere's plasmon needs ε₁ near −3.5 and a small ε₂.", "From 5.55 eV to 7.71 eV, ε₁ is negative for one polarisation and positive for another. But to count as hyperbolic it has to be larger in size than ε₂ in both, and no such range is 0.05 eV wide. Within that stretch it comes nearest at 6.70 eV, where ε is −0.32 + 3.9i across c and 0.33 + 4.0i along c."]}, "run_times": {"this_property": ["r²SCAN single point with independent-particle optics (10 atoms, 484 k-points, 242-point k-mesh for the optics, 147 bands, k·p interpolation between the k-points): 2.2 min on 4 vCPUs (AMD EPYC)."]}}